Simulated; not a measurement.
{"material": "amorphous Sr₀.₆Zn₀.₄O₁ on monolayer MoSe₂", "family": "amorphous insulators on monolayer channels", "design": {"channel": "MoSe2", "host": "Sr", "guest": "Zn", "share": 0.4, "nitrogen": 0}, "what": "one cell of amorphous Sr₀.₆Zn₀.₄O₁", "formula": "Sr34Zn23O57", "method": "Quenched from the melt with the learned potential PET-MAD, which also gave the vibrations, and relaxed with its cell in r²SCAN (our DFT code). The gap with vibrations is from one snapshot, so its difference from the gap at rest is noisy. A gap is at Γ. It passes over one filled level for every 20 anions, and up to as many empty ones that are spread over fewer than ten atoms. The optical permittivity is from r²SCAN in VASP.", "check_against_measurements": {"summary": "This method failed its check, against 20 barriers for holes by photoemission on MoS₂ and WS₂ of one or more layers. A change of insulator was 1.31 eV off (root mean square), where 0.5 was allowed and predicting no change gives 1.28. The values were 1.0 eV off, and the worst, one each of TiO₂ and ZnO, 2.5 eV. Three changes of channel on silica were 0.95 eV off, against 0.57. Six conduction edges by internal photoemission were from 0.4 eV too low to 1.4 eV too high. These figures are from before hydrogen was tethered to the anions in the melt. The channel's gap, which the barrier for electrons subtracts, is unchecked, as are the density, the permittivity and the bonds.", "properties": {}}, "caveats": ["By our own rule, a cell is partly crystallised if its cations' strongest Bragg peak is over half a perfect crystal's. Glassy ones have 0.15 to 0.4 of it, and some lie between.", "The hybrid's gaps of these glasses can miss those of real films by about 2 eV either way. Silica's is 9.9 eV against a measured 8.9 (Afanas'ev and Stesmans, 2000)."], "quench_ps": 14.1, "partly_crystallised": false, "density_g_cm3": 4.801, "optical_permittivity_zz": 3.57, "gap_ev": {"r2scan": 2.325, "hse06": 3.363, "dielectric_dependent_pbe0": 4.356, "dielectric_dependent_pbe0_with_vibrations": 4.053}, "cations": {"Sr": {"anions_around": 5.735, "median_bond_angstrom": 2.549}, "Zn": {"anions_around": 3.696, "median_bond_angstrom": 1.962}}, "largest_force_left_ev_angstrom": 0.031, "structure_from_learned_potential": {"lattice_angstrom": [[12.304, 0.0, 0.0], [0.0, 12.304, 0.0], [0.0, 0.0, 12.304]], "sites_fractional": [["Zn", 0.1282, 0.8804, 0.1752], ["Sr", 0.6845, 0.7113, 0.31], ["Sr", 0.1286, 0.6254, 0.254], ["Sr", 0.3252, 0.3887, 0.3868], ["Sr", 0.5983, 0.4319, 0.3925], ["O", 0.1179, 0.9617, 0.0466], ["O", 0.7531, 0.9099, 0.2696], ["O", 0.259, 0.8001, 0.8864], ["Sr", 0.4179, 0.794, 0.3587], ["Zn", 0.4267, 0.2769, 0.5832], ["O", 0.7168, 0.544, 0.6579], ["O", 0.1454, 0.0741, 0.4183], ["Sr", 0.4151, 0.3971, 0.9147], ["O", 0.984, 0.2229, 0.5167], ["O", 0.7633, 0.2346, 0.7263], ["O", 0.2788, 0.25, 0.5367], ["O", 0.5184, 0.6226, 0.3821], ["O", 0.55, 0.1824, 0.6058], ["O", 0.1143, 0.6626, 0.4405], ["Sr", 0.9075, 0.6248, 0.0694], ["O", 0.4866, 0.3883, 0.2399], ["Sr", 0.096, 0.3395, 0.2112], ["Sr", 0.5698, 0.656, 0.5851], ["Sr", 0.7104, 0.1624, 0.3248], ["Zn", 0.7137, 0.1896, 0.5818], ["Zn", 0.3634, 0.3273, 0.1702], ["Zn", 0.2028, 0.9451, 0.9191], ["O", 0.0477, 0.4583, 0.7492], ["Zn", 0.856, 0.2932, 0.1565], ["Sr", 0.624, 0.3794, 0.7161], ["O", 0.3515, 0.9958, 0.004], ["Sr", 0.5321, 0.9703, 0.5867], ["Sr", 0.5011, 0.5784, 0.177], ["O", 0.7029, 0.5915, 0.1322], ["O", 0.5515, 0.7868, 0.9359], ["O", 0.3769, 0.0455, 0.7024], ["O", 0.1175, 0.6339, 0.0501], ["Zn", 0.4612, 0.1125, 0.0196], ["O", 0.7698, 0.7446, 0.8069], ["Zn", 0.6748, 0.9407, 0.4], ["O", 0.8129, 0.2407, 0.013], ["Sr", 0.2367, 0.1171, 0.1101], ["O", 0.6463, 0.9616, 0.7512], ["Sr", 0.3609, 0.7969, 0.0727], ["Sr", 0.3307, 0.0798, 0.4477], ["O", 0.3876, 0.2491, 0.0412], ["O", 0.7379, 0.3269, 0.499], ["O", 0.0491, 0.212, 0.7966], ["O", 0.1403, 0.9774, 0.7734], ["Sr", 0.1267, 0.5094, 0.5579], ["Sr", 0.7958, 0.9075, 0.6346], ["O", 0.2723, 0.5646, 0.6992], ["Zn", 0.1264, 0.725, 0.9276], ["O", 0.7689, 0.5444, 0.383], ["O", 0.2388, 0.7979, 0.2396], ["O", 0.0058, 0.754, 0.8363], ["Sr", 0.7383, 0.1049, 0.8579], ["Zn", 0.7808, 0.4849, 0.5342], ["O", 0.8986, 0.1837, 0.2651], ["Zn", 0.7792, 0.4928, 0.2276], ["O", 0.7239, 0.3409, 0.2426], ["O", 0.5735, 0.0937, 0.138], ["Zn", 0.7734, 0.3746, 0.9443], ["O", 0.9292, 0.4385, 0.1819], ["O", 0.1288, 0.3767, 0.3994], ["Zn", 0.0099, 0.0716, 0.8067], ["Zn", 0.0247, 0.868, 0.7256], ["O", 0.621, 0.3974, 0.933], ["Sr", 0.1373, 0.8632, 0.4259], ["Sr", 0.9533, 0.0647, 0.1041], ["Sr", 0.9518, 0.059, 0.4139], ["O", 0.4794, 0.7982, 0.7018], ["O", 0.5159, 0.7833, 0.1927], ["O", 0.8528, 0.4993, 0.9148], ["Zn", 0.4751, 0.0972, 0.2556], ["O", 0.9827, 0.855, 0.5766], ["O", 0.7502, 0.0568, 0.4945], ["Sr", 0.644, 0.8922, 0.0993], ["Sr", 0.6584, 0.597, 0.922], ["Sr", 0.912, 0.3595, 0.3945], ["Zn", 0.3958, 0.4742, 0.6732], ["O", 0.5277, 0.0151, 0.3771], ["O", 0.5061, 0.5299, 0.7706], ["O", 0.2566, 0.4501, 0.1921], ["Zn", 0.1842, 0.4921, 0.8017], ["O", 0.9319, 0.6984, 0.2522], ["O", 0.6622, 0.818, 0.4978], ["O", 0.5456, 0.1301, 0.8899], ["O", 0.0101, 0.9352, 0.2596], ["O", 0.4594, 0.4258, 0.5387], ["O", 0.8989, 0.9698, 0.8086], ["Sr", 0.03, 0.3467, 0.9347], ["Sr", 0.9237, 0.6791, 0.4492], ["Sr", 0.8972, 0.5946, 0.7473], ["Sr", 0.3975, 0.6701, 0.8347], ["O", 0.3869, 0.5921, 0.0191], ["Zn", 0.8886, 0.8435, 0.2109], ["O", 0.0758, 0.2125, 0.074], ["O", 0.9353, 0.5028, 0.5482], ["O", 0.215, 0.4254, 0.9339], ["O", 0.3973, 0.3045, 0.7437], ["O", 0.319, 0.8903, 0.4945], ["Sr", 0.2846, 0.8645, 0.6761], ["Sr", 0.4649, 0.9481, 0.851], ["O", 0.8447, 0.8537, 0.0508], ["Zn", 0.6296, 0.8112, 0.798], ["Sr", 0.9326, 0.314, 0.6711], ["Zn", 0.8698, 0.8333, 0.898], ["Sr", 0.6017, 0.2918, 0.0975], ["Sr", 0.2301, 0.1795, 0.7216], ["Zn", 0.1305, 0.2265, 0.4636], ["Zn", 0.4825, 0.1622, 0.7521], ["Zn", 0.244, 0.5303, 0.0489], ["O", 0.3484, 0.1867, 0.2712]]}, "structure_after_r2scan": {"lattice_angstrom": [[12.454, -0.218, -0.283], [-0.218, 11.958, -0.078], [-0.283, -0.078, 12.54]], "sites_fractional": [["Zn", 0.1266, 0.8933, 0.1529], ["Sr", 0.6737, 0.7114, 0.3177], ["Sr", 0.1233, 0.637, 0.2668], ["Sr", 0.3446, 0.4469, 0.3877], ["Sr", 0.6071, 0.4246, 0.4042], ["O", 0.1071, 0.9695, 0.0252], ["O", 0.7623, 0.8987, 0.2911], ["O", 0.2436, 0.7709, 0.9049], ["Sr", 0.4253, 0.7932, 0.3537], ["Zn", 0.436, 0.2868, 0.5727], ["O", 0.7182, 0.5487, 0.6542], ["O", 0.1558, 0.0815, 0.4656], ["Sr", 0.4169, 0.3833, 0.9066], ["O", 0.0142, 0.252, 0.5112], ["O", 0.7644, 0.2364, 0.7287], ["O", 0.2992, 0.2806, 0.4972], ["O", 0.492, 0.605, 0.3772], ["O", 0.5472, 0.1817, 0.6016], ["O", 0.1256, 0.7009, 0.4559], ["Sr", 0.903, 0.6161, 0.0683], ["O", 0.4907, 0.3577, 0.2685], ["Sr", 0.103, 0.3805, 0.1871], ["Sr", 0.5563, 0.6502, 0.5935], ["Sr", 0.7116, 0.1709, 0.3396], ["Zn", 0.7093, 0.1896, 0.587], ["Zn", 0.3712, 0.2977, 0.187], ["Zn", 0.1984, 0.9251, 0.9097], ["O", 0.0455, 0.4694, 0.7451], ["Zn", 0.851, 0.2988, 0.1623], ["Sr", 0.6286, 0.387, 0.7259], ["O", 0.343, 0.9884, 0.9772], ["Sr", 0.5143, 0.9596, 0.5795], ["Sr", 0.4915, 0.5568, 0.1838], ["O", 0.695, 0.595, 0.1407], ["O", 0.5431, 0.7983, 0.9402], ["O", 0.3615, 0.0409, 0.6824], ["O", 0.1163, 0.5864, 0.0692], ["Zn", 0.4585, 0.1039, 0.0012], ["O", 0.7674, 0.725, 0.8783], ["Zn", 0.6787, 0.9441, 0.409], ["O", 0.7994, 0.2298, 0.0256], ["Sr", 0.2313, 0.1336, 0.0598], ["O", 0.6422, 0.9425, 0.7509], ["Sr", 0.3719, 0.7987, 0.0669], ["Sr", 0.3439, 0.0997, 0.4238], ["O", 0.4054, 0.2494, 0.0438], ["O", 0.7525, 0.3204, 0.4973], ["O", 0.0551, 0.2039, 0.781], ["O", 0.129, 0.9541, 0.7664], ["Sr", 0.1253, 0.5257, 0.5587], ["Sr", 0.7896, 0.9094, 0.6401], ["O", 0.2737, 0.556, 0.692], ["Zn", 0.1238, 0.6916, 0.9573], ["O", 0.7669, 0.5531, 0.3882], ["O", 0.2351, 0.8076, 0.2221], ["O", 0.9961, 0.7432, 0.8876], ["Sr", 0.7282, 0.1062, 0.8601], ["Zn", 0.7872, 0.4912, 0.5381], ["O", 0.8973, 0.1912, 0.2709], ["Zn", 0.7742, 0.4999, 0.2344], ["O", 0.7225, 0.3434, 0.2467], ["O", 0.569, 0.075, 0.1192], ["Zn", 0.7741, 0.3695, 0.9512], ["O", 0.9203, 0.4501, 0.1921], ["O", 0.1367, 0.4185, 0.3793], ["Zn", 0.0121, 0.0613, 0.8103], ["Zn", 0.013, 0.839, 0.7594], ["O", 0.6236, 0.3918, 0.9382], ["Sr", 0.1593, 0.8887, 0.3884], ["Sr", 0.9491, 0.0784, 0.1045], ["Sr", 0.9638, 0.0794, 0.4114], ["O", 0.4358, 0.791, 0.6819], ["O", 0.5185, 0.7737, 0.1962], ["O", 0.8748, 0.4778, 0.919], ["Zn", 0.4766, 0.0726, 0.2344], ["O", 0.935, 0.7818, 0.637], ["O", 0.7651, 0.0589, 0.5026], ["Sr", 0.6509, 0.8897, 0.1102], ["Sr", 0.6256, 0.5991, 0.9496], ["Sr", 0.9202, 0.3764, 0.3879], ["Zn", 0.3965, 0.4672, 0.6784], ["O", 0.5426, 0.0271, 0.3677], ["O", 0.5069, 0.5324, 0.7808], ["O", 0.2917, 0.4447, 0.1883], ["Zn", 0.1871, 0.4862, 0.795], ["O", 0.9482, 0.7088, 0.2529], ["O", 0.6362, 0.8182, 0.4961], ["O", 0.5345, 0.1293, 0.8715], ["O", 0.0257, 0.9569, 0.2533], ["O", 0.4842, 0.4423, 0.5545], ["O", 0.8909, 0.9661, 0.8224], ["Sr", 0.0333, 0.3501, 0.9179], ["Sr", 0.9283, 0.692, 0.4585], ["Sr", 0.8903, 0.6042, 0.7604], ["Sr", 0.3858, 0.6692, 0.827], ["O", 0.4028, 0.5857, 0.0132], ["Zn", 0.896, 0.8542, 0.2207], ["O", 0.0717, 0.2326, 0.0704], ["O", 0.939, 0.5096, 0.5407], ["O", 0.2247, 0.4201, 0.9248], ["O", 0.3845, 0.3037, 0.7264], ["O", 0.3361, 0.9059, 0.4723], ["Sr", 0.2621, 0.8508, 0.6338], ["Sr", 0.4549, 0.9378, 0.8277], ["O", 0.8446, 0.8914, 0.0708], ["Zn", 0.6583, 0.8219, 0.8425], ["Sr", 0.9329, 0.316, 0.6621], ["Zn", 0.879, 0.8429, 0.9316], ["Sr", 0.6046, 0.2808, 0.0984], ["Sr", 0.2032, 0.1556, 0.6621], ["Zn", 0.1491, 0.2651, 0.4486], ["Zn", 0.4602, 0.1613, 0.739], ["Zn", 0.2626, 0.5192, 0.0477], ["O", 0.3381, 0.1377, 0.2345]]}, "run_times": ["r²SCAN and HSE06 on the channel in our DFT code, 2 runs (3 to 12 atoms): 10 to 58 s each on 16 vCPUs (AMD EPYC).", "melt, quench and vibrations of the glass with PET-MAD, 6 runs (114 atoms): 1,550 to 1,658 s each on 4 vCPUs (AMD EPYC).", "r²SCAN relaxation of the glass in our DFT code, 6 runs (114 atoms): 339 to 932 s each on 16 vCPUs (AMD EPYC).", "levels of the glass in our DFT code, once with HSE06 and twice with dielectric-dependent PBE0, 6 runs (114 atoms): 404 to 827 s each on 16 vCPUs (AMD EPYC, Intel Xeon).", "melt and quench of the film with PET-MAD, 16 runs (146 atoms): 1,194 to 2,770 s each on 4 vCPUs (AMD EPYC, Intel Xeon).", "relaxation of the sheet on the film with PET-MAD and D3, 16 runs (182 atoms): 185 to 622 s each on 4 vCPUs (AMD EPYC, Intel Xeon).", "r²SCAN+rVV10 relaxation of the stack in our DFT code, 16 runs (182 atoms): 108 to 421 s each on 16 vCPUs (AMD EPYC, Intel Xeon)."]}